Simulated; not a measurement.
{"formula": "AgSnO(PO4)", "space_group": "C2/c", "property": "band gap", "method": {"name": "HSE06, without phonons or spin–orbit coupling, but for the values that name the coupling", "program": "dft", "known_error": "In our tests on 80 compounds of Cu or Ag, HSE06 missed the measured gap by 0.35 eV on average, and was usually too narrow."}, "notes": ["The change that spin–orbit coupling makes to the gap is from HSE06 made self-consistent with it.", "Coordinates of k are in the reciprocal axes of the conventional cell."], "values": {"band_gap_eV": 3.19, "gap_type": "indirect", "valence_top_at": "zone-boundary point k = (0, 1, 0)", "conduction_bottom_at": "Γ", "least_direct_gap_eV": 3.34, "least_direct_gap_at": "Γ", "band_gap_with_spin_orbit_eV": 3.14, "least_direct_gap_with_spin_orbit_eV": 3.27}, "structure": {"cell": {"a": 6.944, "b": 8.795, "c": 7.253, "beta": 116.1}, "sites": [["Ag", "4e", 0, 0.3363, 0.25], ["Sn", "4a", 0, 0, 0], ["P", "4e", 0, 0.6818, 0.25], ["O", "4e", 0, 0.0827, 0.25], ["O", "8f", 0.0905, 0.2173, 0.6317], ["O", "8f", 0.1779, 0.4233, 0.9006]], "relaxed_in": "r²SCAN", "starting_structure": "a calculated one from the Alexandria database"}, "ground_state": {"method": "r²SCAN", "program": "dft", "energy_above_hull_meV_per_atom": 30, "band_gap_eV": 1.95, "band_gap_with_spin_orbit_eV": 1.89, "magnetic_order": "none"}, "run_times": {"this_property": ["HSE06 single point with band energies, 2 runs (16 atoms): 16 s (3×3×3 k-mesh, bands at 1 k-point) and 29 s (48 k-points, bands at 4 k-points) on 16 vCPUs (AMD EPYC).", "HSE06+SOC single point with band energies (16 atoms, 3×3×3 k-mesh, bands at 1 k-point): 2.2 min on 16 vCPUs (AMD EPYC).", "Together these used 47 vCPU-minutes."]}}